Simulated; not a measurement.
{"material": "5 layers of WSe₂, stacked as AbA CaC AcA CbC BcB", "series": ["5 layers of WSe₂: the stacking changes"], "method": "Plane-wave PAW DFT in VASP, with static nuclei and a dipole correction, for a free-standing stack. It's relaxed in r²SCAN+rVV10 at 380 eV and 12×12 k-points, and again in each of rev-vdW-DF2, optB86b-vdW and LDA, on that method's own lattice. The lattice is the lone layer's. HSE06-D3(BJ) gives single points on the r²SCAN+rVV10 structures, at 350 eV and 6×6 k-points. Levels are generalised Kohn–Sham ones, on the mesh and the lines of symmetry, or for HSE06 on its mesh and at the main method's edges and valleys. Spin–orbit coupling is left out unless it's named, and starts with spin were tried in r²SCAN+rVV10. Each layer's type of structure is assumed, and it may never have been made in that form. The stacking is chosen, and keeps its threefold symmetry. It needn't be the lowest. The FFT grids are set by hand, so that compared runs share them, and VASP warns wherever one is under its accurate size.", "definitions": "A stacking's letters are its planes' sites from the bottom, with capitals for the anions and a space between layers. Two layers are parallel if the sites run the same way from the first plane of each to its second. The binding energy is against the layers alone on the same lattice, per area of one interface, and a spacing is between the facing planes of atoms. The potential's step is the electrostatic potential in the vacuum above less that below, and so is positive where the dipole points up. An electron's vacuum level is that much higher below than above. The polarisation is the dipole per area, which is ε₀ times the step. The moved electrons are those that cross the middle of a gap as the layers are put together.", "known_errors": ["Against measurements, r²SCAN+rVV10's mean absolute error, as a share of their mean, is 16% for the steps of BN's and four dichalcogenides' parallel stacks of 2 to 6 layers (chiefly Wang et al., arXiv:2108.07659, and Cao et al., arXiv:2407.20303; 14 values, mostly too low; 18% in changes between like cases, with 13 of 16 the right way; mark met); 0.3% for hexagonal layers' lattice constants, against their bulk crystals' (11 values, mostly too high; 2.2% in changes between like cases, with 53 of 53 the right way; mark met); 1.6% for the distances between layers' middles, against their bulk crystals' (13 values, mostly too high; 3.4% in changes between like cases, with 67 of 67 the right way; mark met). The marks are our own, and were set beforehand.", "r²SCAN+rVV10's steps are 10% off measured ones in bilayers and 20% in thicker stacks, for BN and dichalcogenides. It puts MoS₂'s above those of WS₂, MoSe₂ and WSe₂, where the one study of all four puts it lowest.", "The LDA has no long-range dispersion. Its binding energies in an early sample of bilayers differ from r²SCAN+rVV10's by 34% (144 cases, mostly below, and 50% at worst).", "Band edges and gaps weren't checked against measurements. These methods' gaps, HSE06's included, are usually under a free layer's quasiparticle gap."], "layers": [{"layer": "WSe₂", "structure": "trigonal prismatic (H)", "r²SCAN+rVV10": {"own_lattice_constant_A": 3.303, "strain_percent": 0.0, "size_of_its_own_step_V": 0.0}}], "each_layer_against_the_one_below": ["parallel", "antiparallel", "parallel", "antiparallel"], "lattice_constant_A": {"r²SCAN+rVV10": 3.303, "rev-vdW-DF2": 3.299, "optB86b-vdW": 3.297, "LDA": 3.252}, "binding_energy_meV_per_A2": {"r²SCAN+rVV10": 22.21, "LDA": 12.93}, "spacings_from_the_bottom_A": {"r²SCAN+rVV10": [3.281, 3.26, 3.273, 3.266], "rev-vdW-DF2": [3.187, 3.179, 3.187, 3.177], "optB86b-vdW": [3.2, 3.189, 3.199, 3.187], "LDA": [3.084, 3.074, 3.091, 3.065]}, "potential's_step_mV": {"r²SCAN+rVV10": -0.7, "rev-vdW-DF2": -0.1, "optB86b-vdW": -0.1, "LDA": 1.1, "HSE06-D3(BJ)": -0.9}, "methods_agree_on_its_sign": "too small to tell", "polarisation_pC_per_m": {"r²SCAN+rVV10": -0.006, "rev-vdW-DF2": -0.001, "optB86b-vdW": -0.001, "LDA": 0.01, "HSE06-D3(BJ)": -0.008}, "rise_of_the_mean_potential_at_the_atoms_from_each_layer_to_the_next_mV": {"r²SCAN+rVV10": [53.7, 0.2, -47.6, -7.9], "rev-vdW-DF2": [61.1, 0.1, -51.7, -10.8], "rev-vdW-DF2 with spin–orbit coupling": [60.0, 0.1, -51.1, -10.7], "optB86b-vdW": [57.7, 0.1, -49.2, -9.8], "LDA": [76.6, -0.1, -62.8, -14.3], "HSE06": [51.1, 0.2, -44.8, -8.2]}, "electrons_moved_up_across_each_gap_1e12_per_cm2": {"r²SCAN+rVV10": [-1.48, 0.0, 1.45, 0.08]}, "gap_eV": {"r²SCAN+rVV10": 1.23, "rev-vdW-DF2": 1.04, "rev-vdW-DF2 with spin–orbit coupling": 0.938, "optB86b-vdW": 1.065, "LDA": 0.952, "HSE06": 1.623}, "valence_and_conduction_edges_against_the_vacuum_above_eV": {"r²SCAN+rVV10": [-5.096, -3.866], "rev-vdW-DF2": [-5.12, -4.08], "rev-vdW-DF2 with spin–orbit coupling": [-5.065, -4.127], "optB86b-vdW": [-5.081, -4.016], "LDA": [-5.103, -4.152], "HSE06": [-5.27, -3.647]}, "their_places": {"r²SCAN+rVV10": ["Γ, with 4%, 18%, 34%, 35% and 10% on the layers from the bottom", "0.53 of the way from Γ to K, with 8%, 31%, 37%, 18% and 6% on the layers from the bottom"], "rev-vdW-DF2 with spin–orbit coupling": ["Γ, with 4%, 16%, 32%, 38% and 10% on the layers from the bottom", "0.56 of the way from Γ to K, with 2%, 15%, 48%, 29% and 6% on the layers from the bottom"], "HSE06": ["Γ, with 4%, 19%, 34%, 34% and 9% on the layers from the bottom", "0.53 of the way from Γ to K, with 8%, 31%, 37%, 18% and 6% on the layers from the bottom"]}, "r²SCAN+rVV10_structure": {"cell_A": [[2.8606, -1.6516, 0.0], [2.8606, 1.6516, 0.0], [0.0, 0.0, 44.0]], "fractional_positions": {"Se": "0.0000 0.0000 0.1618; 0.0000 0.0000 0.2375; 0.6667 0.6667 0.3121; 0.6667 0.6667 0.3879; 0.0000 0.0000 0.4620; 0.0000 0.0000 0.5379; 0.6667 0.6667 0.6123; 0.6667 0.6667 0.6881; 0.3333 0.3333 0.7623; 0.3333 0.3333 0.8381", "W": "0.3333 0.3333 0.1997; 0.0000 0.0000 0.3500; 0.6667 0.6667 0.5000; 0.3333 0.3333 0.6501; 0.6667 0.6667 0.8002"}}, "run_times": ["r²SCAN+rVV10 relaxation in VASP, 3 runs (3 atoms): 64 to 112 s each on 8 vCPUs (AMD EPYC).", "r²SCAN+rVV10 relaxation in VASP (15 atoms): 842 s on 16 vCPUs (AMD EPYC).", "r²SCAN+rVV10 single point and bands in VASP (15 atoms): 236 s on 32 vCPUs (AMD EPYC).", "rev-vdW-DF2 relaxation in VASP, 2 runs (3 atoms): 71 to 74 s each on 8 vCPUs (AMD EPYC).", "rev-vdW-DF2 relaxation in VASP (15 atoms): 400 s on 16 vCPUs (AMD EPYC).", "rev-vdW-DF2 single point and bands in VASP (15 atoms): 238 s on 16 vCPUs (Intel Xeon).", "rev-vdW-DF2 single point and bands with spin–orbit coupling in VASP (15 atoms): 768 s on 32 vCPUs (AMD EPYC).", "optB86b-vdW relaxation in VASP, 2 runs (3 atoms): 71 to 81 s each on 8 vCPUs (AMD EPYC, Intel Xeon).", "optB86b-vdW relaxation in VASP (15 atoms): 402 s on 16 vCPUs (AMD EPYC).", "optB86b-vdW single point and bands in VASP (15 atoms): 270 s on 16 vCPUs (AMD EPYC).", "LDA relaxation in VASP, 2 runs (3 atoms): 26 to 29 s each on 8 vCPUs (AMD EPYC).", "LDA relaxation in VASP (15 atoms): 764 s on 16 vCPUs (Intel Xeon).", "LDA single point and bands in VASP (15 atoms): 205 s on 16 vCPUs (AMD EPYC).", "r²SCAN+rVV10 single points with spin in VASP (15 atoms): 1,392 s on 16 vCPUs (AMD EPYC).", "r²SCAN+rVV10 single points of the layers, together and alone, in VASP (15 atoms): 585 s on 16 vCPUs (Intel Xeon).", "HSE06-D3(BJ) single point in VASP (15 atoms): 1,109 s on 32 vCPUs (AMD EPYC)."]}